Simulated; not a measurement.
{"formula": "Zr3ZnIn2", "space_group": "P4/mmm", "property": "surface energy and work function", "of": {"face": "(1 0 0)", "terminations": ["3 Zr, with ZnIn2 at 1.56 Å beneath it as cut", "ZnIn2, with 3 Zr at 1.56 Å beneath it as cut"]}, "method": {"name": "r²SCAN on a slab", "program": "dft", "known_error": "In our r²SCAN tests, work functions were 0.2 eV too low on average and up to 0.7 (37 faces of 16 crystals), and five elements' mean surface energies within 21% of measurement; compounds' are untested."}, "notes": ["The surface stress is rough: in our test on one face of a metal, it went from 0.8 to 1.9 N/m with the mesh and the thickness.", "The slab's two sides differ, so its energy and stress are their means, and any pair of numbers is in the order of the terminations.", "The slab is bare and stoichiometric. A learned potential (PET-OMat) chose its cut and starting positions, from which r²SCAN relaxed it, with its middle held. A reconstruction may have been missed, and no other thickness was tried."], "structure": {"cell": {"a": 3.122, "c": 12.753}, "sites": [["Zr", "1a", 0, 0, 0], ["Zr", "2g", 0, 0, 0.3528], ["Zn", "1d", 0.5, 0.5, 0.5], ["In", "2h", 0.5, 0.5, 0.175]], "relaxed_in": "r²SCAN", "starting_structure": "a calculated one from the Alexandria database", "slab": {"atoms": 30, "thickness_A": 15.6, "surface_cell": {"a": 3.12, "b": 12.75, "gamma": 90.0}}}, "values": {"mean_surface_energy_J_per_m2": 1.72, "work_function_eV": [3.25, 4.25], "mean_tensile_surface_stress_averaged_over_directions_N_per_m": 1.2, "outer_atoms_move_out_from_slab_middle_A": [{"Zr": -0.18}, {"Zn": -0.1, "In": 0.01}]}, "ground_state": {"method": "r²SCAN", "program": "dft", "energy_above_hull_meV_per_atom": 22, "magnetic_order": "none"}, "notes_on_the_results": {"notes": ["The cut breaks 20.1 Zr–In (3.14 to 3.16 Å), 10.0 Zr–Zn (2.90 Å), 7.5 Zr–Zr (3.12 Å), 5.0 In–In (3.12 Å) and 2.5 Zn–Zn (3.12 Å) bonds per nm², for the two new faces together.", "Another cut of this face gives 1.65 J/m²."]}, "run_times": {"this_property": ["The learned potential PET-OMat, first guess at the structure, which DFT may not use (6 atoms): 6 s on 4 vCPUs (AMD EPYC).", "The learned potential PET-OMat, screening and relaxations of candidate slabs, 3 runs (at most 112 atoms): from 20 s (1 face) to 2.5 min (14 faces) on 16 vCPUs (AMD EPYC), summing to 3.8 min.", "r²SCAN relaxation in a fixed cell, 3 runs (cell with vacuum): from 47 s (30 atoms, 36 k-points, 5 steps) to 2.0 min (60 atoms, 24 k-points, 6 steps) on 16 vCPUs (Intel Xeon), summing to 4.0 min.", "r²SCAN relaxation in a fixed cell (6 atoms, 144 k-points, cell with vacuum, 4 steps): 31 s on 4 vCPUs (Intel Xeon).", "r²SCAN single point, 4 runs: from 11 s (12 atoms, 1,134 k-points) to 69 s (30 atoms, 72 k-points, cell with vacuum) on 16 vCPUs, summing to 3.0 min.", "r²SCAN single point, 4 runs (6 atoms): from 33 s (1,944 k-points) to 81 s (1,872 k-points) on 4 vCPUs (Intel Xeon), summing to 3.3 min.", "Together these used 3.1 vCPU-hours.", "These runs were for 4 cuts of its faces together."]}}